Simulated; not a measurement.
{"subject": "Diffusion of Au along the Σ3 (112)[1-10] symmetric tilt boundary of Cu (fcc)", "series": ["Solutes and the host's own atoms diffusing along the Σ3 (112)[1-10] symmetric tilt boundary of Cu (fcc), in which the moving element changes", "Diffusion of Au along grain boundaries of Cu (fcc), in which the boundary changes", "Diffusion of Au along the Σ3 (112)[1-10] symmetric tilt boundary of metals, in which the host changes"], "method": "Plane-wave PAW r²SCAN, at a cutoff of 450 eV, with no spin–orbit coupling, zero-point energy, tunnelling or entropy. The periodic cell has 232 sites and one defect, 8.0 Å from its images. Its size is fixed, as are the atoms at its second boundary, 21.3 Å away. The perfect crystal's cell has 108 sites, and meshes that are about as dense. A learned potential proposed the defect's forms and the hops between them, some of several atoms at once, within about 4.5 Å of the boundary. An optimiser of ours then relaxed on r²SCAN's forces the forms that might be lowest, and the forms and saddles of the lowest routes, aiming at 0.03 eV/Å, on 6 k-points and with a Gaussian smearing of 0.25 eV. Those runs had no spin. It passed by those of the host's hops that the potential, corrected by the case's DFT results, put about 0.3 eV or more under their route's top. Hops in which atoms pass from site to site in a ring round the cell were left out. Each relaxed hop was traced from end to end, in steps that move no atom by more than about 1 Å, so a short one may have no points but its ends and its top. No frequencies were calculated. Each energy is a single point on 21 k-points, with a search for lower electronic states, extrapolated from a smearing of 0.15 eV. There the program solves a few k-points and interpolates to the rest, and the search's trials take a coarser mesh. The other methods are such single points on r²SCAN's deciding structures, on 21 k-points, scaled to their own volume of Cu: PBEsol (360 eV, lengths × 0.9964) and RPBE (360 eV, lengths × 1.0269). Lengths, charges and moments are r²SCAN's. A route is a chain of hops that carries Au on without end, at least partly along the named direction, and its migration barrier is its highest point over that defect's lowest form. A guest and its vacancy or extra atom travel together, within about half the cell's width, so routes on which they part are left out. Each activation energy counts from the lowest state in its own cell, so where the boundary binds the mover it can have a higher one than the crystal and still carry more. An activation energy adds the cost of forming that defect from the lowest state of Au in the same cell, with the host's atoms taken from or given to the perfect crystal.", "known_errors": "In random cases without a gap, a second search, twice as hard and on another potential, changed the easiest direction's value by 0.03 eV on average (2% of the mean value), and by over 0.1 eV in 4 of 32, and the other direction's by 0.02 eV on average (1% of the mean value), and by over 0.1 eV in 3 of 32. In tests, mostly of metals' grain boundaries, a new search in a cell of about twice the area changed the easiest direction's value by 0.15 eV on average (8% of the mean value), and by over 0.1 eV in 7 of 12, and the other direction's by 0.13 eV on average (6% of the mean value), and by over 0.1 eV in 3 of 11. One ordered boundary or interface at 0 K isn't a real one, which is more disordered and has many routes.", "lab_check": "This sort missed its lab check, of activation energies in metals. Differences between guests in one metal were off by 0.41 eV, or 148% of their measured size. Differences between metals' self-diffusion were off by 0.50 eV, or 54% of their measured size. Most guests' measurements are of the triple product, which includes segregation, and were compared with the route's top over the guest in the perfect crystal. The median of three of our higher-energy boundaries stood for a polycrystal. Each was taken in its easiest direction, though a real polycrystal needs the harder ones too.", "clean_boundary": {"method": "r²SCAN", "crystal": "fcc", "sigma": 3, "disorientation_deg": 60.0, "energy_J_m2": 0.657, "excess_volume_A": 0.1, "work_of_separation_J_m2": 2.94, "roomiest_hole_radius_A": 1.91, "roomiest_hole_radius_in_the_bulk_A": 1.79, "repeat_in_coincidence_cells": 1, "found_by": "A search of 1,000 trials on interatomic potentials, ranked by the learned PET-MAD, varied the grains' slide, the boundary's number of atoms and its repeat, at the crystal's composition. r²SCAN relaxed the lowest candidates, and this is the lowest of those that ended soundly, or the simplest that ties with it."}, "doubts": ["Some of these results are doubtful; see the notes after them."], "in_the_perfect_crystal": [{"defect": "Au on a site", "searched": {"PET-MAD": {"starts": 5, "forms": 1}, "r²SCAN": {"forms": 1}}, "forms": [{"form": "A", "Au": {"neighbours_A": {"Cu": [2.59, 2.59, 2.6, 2.6, 2.6, 2.6, 2.6, 2.6, 2.6, 2.6, 2.6, 2.6]}, "next_atom_beyond_those_A": 3.58, "Voronoi_volume_A3": 12.4, "from_the_nearest_Cu_site_A": 0.0, "Bader_charge_e": -0.59}, "over_the_lowest_form_eV": {"r²SCAN": 0.0}}], "lowest_form_over_the_lowest_state_of_Au_here_eV": {"r²SCAN": 0.0, "PBEsol": 0.0, "RPBE": 0.0}}, {"defect": "Au in place of Cu, with one Cu vacancy", "searched": {"PET-MAD": {"starts": 20, "forms": 8, "paths": 19}, "r²SCAN": {"forms": 2, "paths": 2, "further_tops_looked_at": 3}}, "forms": [{"form": "A", "Au": {"neighbours_A": {"Cu": [2.55, 2.55, 2.55, 2.55, 2.59, 2.59, 2.63, 2.63, 2.63, 2.63, 2.67]}, "next_atom_beyond_those_A": 3.47, "Voronoi_volume_A3": 13.5, "from_the_nearest_Cu_site_A": 0.12, "Bader_charge_e": -0.55}, "emptiest_Cu_site_before_it_was_emptied": {"neighbours_A": {"Cu": [2.53, 2.53, 2.53, 2.53, 2.53, 2.53, 2.53, 2.53, 2.53, 2.53, 2.53, 2.53]}, "next_atom_beyond_those_A": 3.58, "Voronoi_volume_A3": 11.4}, "nearest_atom_to_that_site_now_A": 2.41, "Au_to_that_A": 2.41, "over_the_lowest_form_eV": {"r²SCAN": 0.0}}, {"form": "B", "Au": {"neighbours_A": {"Cu": [2.58, 2.59, 2.59, 2.59, 2.59, 2.59, 2.59, 2.59, 2.6, 2.6, 2.6, 2.6]}, "next_atom_beyond_those_A": 3.58, "Voronoi_volume_A3": 12.3, "from_the_nearest_Cu_site_A": 0.02, "Bader_charge_e": -0.6}, "emptiest_Cu_site_before_it_was_emptied": {"neighbours_A": {"Cu": [2.53, 2.53, 2.53, 2.53, 2.53, 2.53, 2.53, 2.53, 2.53, 2.53, 2.53, 2.53]}, "next_atom_beyond_those_A": 3.58, "Voronoi_volume_A3": 11.4}, "nearest_atom_to_that_site_now_A": 2.49, "Au_to_that_A": 3.56, "over_the_lowest_form_eV": {"r²SCAN": 0.16}}], "lowest_form_over_the_lowest_state_of_Au_here_eV": {"r²SCAN": 0.99, "PBEsol": 1.1, "RPBE": 0.87}, "main_hops": [{"hop": 1, "between_forms": ["A", "B"], "atoms_that_move_A": [["Cu", 2.47]], "Cu_at_the_top": {"neighbours_A": {"Cu": [2.33, 2.33, 2.37, 2.37, 2.65, 2.69, 2.83], "Au": [2.7]}, "next_atom_beyond_those_A": 3.25, "Voronoi_volume_A3": 14.5, "Bader_charge_e": 0.12}, "top_over_its_two_ends_eV": {"r²SCAN": [0.81, 0.65]}, "top_over_the_lowest_form_eV": {"r²SCAN": 0.81}}, {"hop": 2, "between_forms": ["A", "A"], "atoms_that_move_A": [["Au", 2.3]], "Au_at_the_top": {"neighbours_A": {"Cu": [2.44, 2.44, 2.45, 2.45, 2.75, 2.75, 2.76, 2.76]}, "next_atom_beyond_those_A": 3.31, "Voronoi_volume_A3": 15.3, "Bader_charge_e": -0.45}, "top_over_its_two_ends_eV": {"r²SCAN": [0.81, 0.81]}, "top_over_the_lowest_form_eV": {"r²SCAN": 0.81}}], "lowest_route_in_any_direction": {"hops_in_a_repeat": 7, "repeat_A": 2.53, "highest_hop": 2, "migration_barrier_eV": {"r²SCAN": 0.81, "PBEsol": 0.83, "RPBE": 0.7}}}, {"defect": "Au as an interstitial, or on a site beside an interstitial Cu atom", "not_calculated": "The learned potential put this defect's forms, and any routes that it found, over 1 eV above another's."}], "at_the_boundary": [{"defect": "Au on a site", "searched": {"PET-MAD": {"starts": 28, "forms": 12}, "r²SCAN": {"forms": 3}}, "forms": [{"form": "A", "Au": {"height_A": 1.54, "neighbours_A": {"Cu": [2.59, 2.59, 2.59, 2.59, 2.61, 2.61, 2.64, 2.64, 2.7, 2.7, 2.72, 2.83, 2.83]}, "next_atom_beyond_those_A": 3.6, "Voronoi_volume_A3": 12.9, "from_the_nearest_Cu_site_A": 0.02, "Bader_charge_e": -0.57}, "over_the_lowest_form_eV": {"r²SCAN": 0.0}}, {"form": "B", "Au": {"height_A": 3.21, "neighbours_A": {"Cu": [2.54, 2.54, 2.55, 2.59, 2.59, 2.61, 2.61, 2.73, 2.74, 2.78, 2.78, 2.83, 2.89]}, "next_atom_beyond_those_A": 3.51, "Voronoi_volume_A3": 13.0, "from_the_nearest_Cu_site_A": 0.04, "Bader_charge_e": -0.54}, "over_the_lowest_form_eV": {"r²SCAN": 0.04}}], "lowest_form_over_the_lowest_state_of_Au_here_eV": {"r²SCAN": 0.0, "PBEsol": 0.0, "RPBE": 0.0}}, {"defect": "Au in place of Cu, with one Cu vacancy", "searched": {"PET-MAD": {"starts": 272, "forms": 262, "paths": 474}, "r²SCAN": {"forms": 22, "paths": 19, "further_tops_looked_at": 3}}, "forms": [{"form": "A", "Au": {"height_A": 3.18, "neighbours_A": {"Cu": [2.51, 2.53, 2.61, 2.64, 2.64, 2.71, 2.71, 2.71, 2.72, 2.74, 2.76, 2.8]}, "next_atom_beyond_those_A": 3.51, "Voronoi_volume_A3": 14.0, "from_the_nearest_Cu_site_A": 0.19, "Bader_charge_e": -0.52}, "emptiest_Cu_site_before_it_was_emptied": {"height_A": 2.96, "neighbours_A": {"Cu": [2.42, 2.42, 2.43, 2.43, 2.46, 2.46, 2.48, 2.5, 2.5, 2.53, 2.53]}, "next_atom_beyond_those_A": 3.19, "Voronoi_volume_A3": 11.0}, "nearest_atom_to_that_site_now_A": 2.28, "Au_to_that_A": 2.28, "over_the_lowest_form_eV": {"r²SCAN": 0.0}}, {"form": "B", "Au": {"height_A": 0.99, "neighbours_A": {"Cu": [2.52, 2.53, 2.59, 2.6, 2.62, 2.65, 2.69, 2.72, 2.77, 2.78, 2.9, 2.98]}, "next_atom_beyond_those_A": 3.43, "Voronoi_volume_A3": 14.2, "from_the_nearest_Cu_site_A": 0.3, "Bader_charge_e": -0.51}, "emptiest_Cu_site_before_it_was_emptied": {"height_A": 0.92, "neighbours_A": {"Cu": [2.42, 2.42, 2.45, 2.45, 2.45, 2.45, 2.49, 2.49, 2.52, 2.53, 2.53, 2.93]}, "next_atom_beyond_those_A": 3.57, "Voronoi_volume_A3": 11.0}, "nearest_atom_to_that_site_now_A": 2.18, "Au_to_that_A": 2.18, "over_the_lowest_form_eV": {"r²SCAN": 0.01}}, {"form": "C", "Au": {"height_A": 0.83, "neighbours_A": {"Cu": [2.53, 2.53, 2.53, 2.58, 2.59, 2.64, 2.64, 2.81, 2.81, 2.88, 2.88, 2.98]}, "next_atom_beyond_those_A": 3.45, "Voronoi_volume_A3": 14.1, "from_the_nearest_Cu_site_A": 0.2, "Bader_charge_e": -0.52}, "emptiest_Cu_site_before_it_was_emptied": {"height_A": 1.11, "neighbours_A": {"Cu": [2.45, 2.45, 2.47, 2.47, 2.48, 2.51, 2.51, 2.53, 2.53, 2.56, 2.56]}, "next_atom_beyond_those_A": 3.45, "Voronoi_volume_A3": 11.6}, "nearest_atom_to_that_site_now_A": 2.35, "Au_to_that_A": 2.4, "over_the_lowest_form_eV": {"r²SCAN": 0.22}}, {"form": "D", "Au": {"height_A": 0.52, "neighbours_A": {"Cu": [2.52, 2.54, 2.54, 2.61, 2.61, 2.62, 2.63, 2.65, 2.85, 2.85]}, "next_atom_beyond_those_A": 3.18, "Voronoi_volume_A3": 14.8, "from_the_nearest_Cu_site_A": 0.39, "Bader_charge_e": -0.47}, "emptiest_Cu_site_before_it_was_emptied": {"height_A": 2.53, "neighbours_A": {"Cu": [2.41, 2.46, 2.48, 2.5, 2.5, 2.53, 2.53, 2.53, 2.53, 2.58, 2.58]}, "next_atom_beyond_those_A": 3.49, "Voronoi_volume_A3": 11.7}, "nearest_atom_to_that_site_now_A": 2.02, "Au_to_that_A": 2.02, "over_the_lowest_form_eV": {"r²SCAN": 0.27}}, {"form": "E", "Au": {"height_A": 0.08, "neighbours_A": {"Cu": [2.55, 2.55, 2.57, 2.57, 2.57, 2.61, 2.61, 2.67, 2.67, 2.77]}, "next_atom_beyond_those_A": 3.32, "Voronoi_volume_A3": 14.6, "from_the_nearest_Cu_site_A": 0.19, "Bader_charge_e": -0.5}, "emptiest_Cu_site_before_it_was_emptied": {"height_A": 0.87, "neighbours_A": {"Cu": [2.44, 2.45, 2.45, 2.5, 2.5, 2.53, 2.53, 2.56, 2.71, 2.71, 2.79, 2.79]}, "next_atom_beyond_those_A": 3.19, "Voronoi_volume_A3": 12.0}, "nearest_atom_to_that_site_now_A": 2.26, "Au_to_that_A": 2.26, "over_the_lowest_form_eV": {"r²SCAN": 0.3}}, {"form": "F", "Au": {"height_A": 0.15, "neighbours_A": {"Cu": [2.51, 2.53, 2.55, 2.56, 2.57, 2.66, 2.66, 2.66, 2.71, 2.71]}, "next_atom_beyond_those_A": 3.18, "Voronoi_volume_A3": 14.2, "from_the_nearest_Cu_site_A": 0.22, "Bader_charge_e": -0.52}, "emptiest_Cu_site_before_it_was_emptied": {"height_A": 0.14, "neighbours_A": {"Cu": [2.41, 2.44, 2.49, 2.49, 2.53, 2.53, 2.54, 2.54, 2.55, 2.55, 2.56]}, "next_atom_beyond_those_A": 3.46, "Voronoi_volume_A3": 11.7}, "nearest_atom_to_that_site_now_A": 2.26, "Au_to_that_A": 2.34, "over_the_lowest_form_eV": {"r²SCAN": 0.33}}, {"form": "G", "Au": {"height_A": 1.03, "neighbours_A": {"Cu": [2.52, 2.52, 2.55, 2.56, 2.58, 2.58, 2.6, 2.6, 2.64, 2.65]}, "next_atom_beyond_those_A": 3.46, "Voronoi_volume_A3": 13.9, "from_the_nearest_Cu_site_A": 0.27, "Bader_charge_e": -0.54}, "emptiest_Cu_site_before_it_was_emptied": {"height_A": 0.87, "neighbours_A": {"Cu": [2.44, 2.45, 2.45, 2.5, 2.5, 2.53, 2.53, 2.56, 2.71, 2.71, 2.79, 2.79]}, "next_atom_beyond_those_A": 3.19, "Voronoi_volume_A3": 12.0}, "nearest_atom_to_that_site_now_A": 2.34, "Au_to_that_A": 2.34, "over_the_lowest_form_eV": {"r²SCAN": 0.42}}, {"form": "H", "Au": {"height_A": 0.15, "neighbours_A": {"Cu": [2.52, 2.57, 2.58, 2.59, 2.59, 2.6, 2.6, 2.6, 2.62, 2.63, 2.7]}, "next_atom_beyond_those_A": 3.38, "Voronoi_volume_A3": 13.0, "from_the_nearest_Cu_site_A": 0.2, "Bader_charge_e": -0.57}, "emptiest_Cu_site_before_it_was_emptied": {"height_A": 2.53, "neighbours_A": {"Cu": [2.41, 2.46, 2.48, 2.5, 2.5, 2.53, 2.53, 2.53, 2.53, 2.58, 2.58]}, "next_atom_beyond_those_A": 3.49, "Voronoi_volume_A3": 11.7}, "nearest_atom_to_that_site_now_A": 2.22, "Au_to_that_A": 3.49, "over_the_lowest_form_eV": {"r²SCAN": 0.48}}, {"form": "I", "Au": {"height_A": 0.14, "neighbours_A": {"Cu": [2.52, 2.57, 2.58, 2.59, 2.6, 2.6, 2.61, 2.61, 2.62, 2.67, 2.68]}, "next_atom_beyond_those_A": 3.46, "Voronoi_volume_A3": 13.1, "from_the_nearest_Cu_site_A": 0.06, "Bader_charge_e": -0.56}, "emptiest_Cu_site_before_it_was_emptied": {"height_A": 0.87, "neighbours_A": {"Cu": [2.44, 2.45, 2.45, 2.5, 2.5, 2.53, 2.53, 2.56, 2.71, 2.71, 2.79, 2.79]}, "next_atom_beyond_those_A": 3.19, "Voronoi_volume_A3": 12.0}, "nearest_atom_to_that_site_now_A": 2.31, "Au_to_that_A": 3.47, "over_the_lowest_form_eV": {"r²SCAN": 0.49}}], "lowest_form_over_the_lowest_state_of_Au_here_eV": {"r²SCAN": 0.63, "PBEsol": 0.72, "RPBE": 0.56}, "main_hops": [{"hop": 1, "between_forms": ["F", "F"], "atoms_that_move_A": [["Au", 2.14]], "Au_at_the_top": {"height_A": 0.31, "neighbours_A": {"Cu": [2.47, 2.48, 2.51, 2.57, 2.58, 2.69, 2.69, 2.7, 2.7]}, "next_atom_beyond_those_A": 3.36, "Voronoi_volume_A3": 14.9, "Bader_charge_e": -0.49}, "top_over_its_two_ends_eV": {"r²SCAN": [0.14, 0.14]}, "top_over_the_lowest_form_eV": {"r²SCAN": 0.47}}, {"hop": 2, "between_forms": ["H", "F"], "atoms_that_move_A": [["Cu", 2.09]], "Cu_at_the_top": {"height_A": 1.34, "neighbours_A": {"Cu": [2.38, 2.45, 2.53, 2.63, 2.71, 2.78, 2.82, 2.93, 3.01], "Au": [2.82]}, "next_atom_beyond_those_A": 3.08, "Voronoi_volume_A3": 15.1, "Bader_charge_e": 0.17}, "top_over_its_two_ends_eV": {"r²SCAN": [0.13, 0.29]}, "top_over_the_lowest_form_eV": {"r²SCAN": 0.61}}, {"hop": 3, "between_forms": ["H", "D"], "atoms_that_move_A": [["Cu", 2.43]], "Cu_at_the_top": {"height_A": 2.47, "neighbours_A": {"Cu": [2.35, 2.39, 2.43, 2.53, 2.54, 2.75, 2.83, 2.84], "Au": [2.52]}, "next_atom_beyond_those_A": 2.99, "Voronoi_volume_A3": 13.9, "Bader_charge_e": 0.11}, "top_over_its_two_ends_eV": {"r²SCAN": [0.19, 0.4]}, "top_over_the_lowest_form_eV": {"r²SCAN": 0.67}}, {"hop": 4, "between_forms": ["one that isn't listed", "one that isn't listed"], "atoms_that_move_A": [["Cu", 2.43]], "Cu_at_the_top": {"height_A": 0.51, "neighbours_A": {"Cu": [2.31, 2.33, 2.35, 2.4, 2.48, 2.82, 2.84], "Au": [2.57]}, "next_atom_beyond_those_A": 2.94, "Voronoi_volume_A3": 13.7, "Bader_charge_e": 0.1}, "top_over_the_lowest_form_eV": {"r²SCAN": 0.84}}, {"hop": 5, "between_forms": ["one that isn't listed", "G"], "atoms_that_move_A": [["Cu", 2.22]], "Cu_at_the_top": {"height_A": 1.27, "neighbours_A": {"Cu": [2.33, 2.39, 2.41, 2.47, 2.63, 2.78, 2.92], "Au": [2.52]}, "next_atom_beyond_those_A": 2.96, "Voronoi_volume_A3": 14.6, "Bader_charge_e": 0.13}, "top_over_the_lowest_form_eV": {"r²SCAN": 0.86}}, {"hop": 6, "between_forms": ["I", "E"], "atoms_that_move_A": [["Cu", 2.54]], "Cu_at_the_top": {"height_A": 0.62, "neighbours_A": {"Cu": [2.28, 2.39, 2.48, 2.53, 2.7, 2.7, 2.71], "Au": [2.54]}, "next_atom_beyond_those_A": 3.06, "Voronoi_volume_A3": 14.8, "Bader_charge_e": 0.13}, "top_over_its_two_ends_eV": {"r²SCAN": [0.4, 0.58]}, "top_over_the_lowest_form_eV": {"r²SCAN": 0.89}}, {"hop": 7, "between_forms": ["C", "G"], "atoms_that_move_A": [["Au", 2.19]], "Au_at_the_top": {"height_A": 0.37, "neighbours_A": {"Cu": [2.46, 2.46, 2.47, 2.47, 2.72, 2.72, 2.77, 2.85, 2.85]}, "next_atom_beyond_those_A": 3.2, "Voronoi_volume_A3": 15.3, "Bader_charge_e": -0.47}, "top_over_its_two_ends_eV": {"r²SCAN": [0.69, 0.48]}, "top_over_the_lowest_form_eV": {"r²SCAN": 0.91}}], "lowest_route_along_[1-10]": {"hops_in_a_repeat": 5, "repeat_A": {"[1-10]": 2.53, "[11-1]": 0.0}, "highest_hop": 3, "migration_barrier_eV": {"r²SCAN": 0.67, "PBEsol": 0.7, "RPBE": 0.54}}, "lowest_route_along_[11-1]": {"hops_in_a_repeat": 20, "repeat_A": {"[1-10]": 0.0, "[11-1]": 6.19}, "highest_hop": 7, "migration_barrier_eV": {"r²SCAN": 0.91, "PBEsol": 0.97, "RPBE": 0.76}}}, {"defect": "Au as an interstitial, or on a site beside an interstitial Cu atom", "searched": {"PET-MAD": {"starts": 194, "forms": 76, "paths": 944}, "r²SCAN": {"forms": 29, "paths": 13, "further_tops_looked_at": 19}}, "forms": [{"form": "A", "Au": {"height_A": 2.04, "neighbours_A": {"Cu": [2.54, 2.57, 2.57, 2.59, 2.61, 2.62, 2.63, 2.63, 2.87, 2.95, 2.99, 3.06, 3.15]}, "next_atom_beyond_those_A": 3.4, "Voronoi_volume_A3": 14.1, "from_the_nearest_Cu_site_A": 0.69, "Bader_charge_e": -0.49}, "Cu_atom_farthest_off_a_site": {"height_A": 1.08, "neighbours_A": {"Cu": [2.21, 2.22, 2.32, 2.35, 2.37, 2.47, 2.47, 2.51, 2.67, 2.8]}, "next_atom_beyond_those_A": 3.36, "Voronoi_volume_A3": 10.8, "from_the_nearest_Cu_site_A": 1.6}, "Au_to_that_A": 3.61, "host_atoms_well_off_their_sites": 8, "over_the_lowest_form_eV": {"r²SCAN": 0.0}}, {"form": "B", "Au": {"height_A": 2.35, "neighbours_A": {"Cu": [2.59, 2.59, 2.59, 2.62, 2.62, 2.63, 2.66, 2.67, 2.68, 2.7, 2.74, 2.8]}, "next_atom_beyond_those_A": 3.5, "Voronoi_volume_A3": 13.6, "from_the_nearest_Cu_site_A": 1.36, "Bader_charge_e": -0.51}, "Cu_atom_farthest_off_a_site": {"height_A": 0.38, "neighbours_A": {"Cu": [2.21, 2.3, 2.41, 2.41, 2.43, 2.44, 2.48, 2.51, 2.62, 2.75]}, "next_atom_beyond_those_A": 3.07, "Voronoi_volume_A3": 11.2, "from_the_nearest_Cu_site_A": 1.38}, "Au_to_that_A": 4.01, "host_atoms_well_off_their_sites": 7, "over_the_lowest_form_eV": {"r²SCAN": 0.01}}, {"form": "C", "Au": {"height_A": 0.62, "neighbours_A": {"Cu": [2.56, 2.57, 2.57, 2.59, 2.62, 2.63, 2.64, 2.65, 2.71, 2.74, 2.76, 2.98, 3.04]}, "next_atom_beyond_those_A": 3.56, "Voronoi_volume_A3": 13.3, "from_the_nearest_Cu_site_A": 0.45, "Bader_charge_e": -0.57}, "Cu_atom_farthest_off_a_site": {"height_A": 0.44, "neighbours_A": {"Cu": [2.42, 2.44, 2.48, 2.51, 2.51, 2.51, 2.51, 2.53, 2.54, 2.56, 2.6]}, "next_atom_beyond_those_A": 3.53, "Voronoi_volume_A3": 11.7, "from_the_nearest_Cu_site_A": 1.31}, "Au_to_that_A": 4.43, "host_atoms_well_off_their_sites": 6, "over_the_lowest_form_eV": {"r²SCAN": 0.07}}, {"form": "D", "Au": {"height_A": 0.05, "neighbours_A": {"Cu": [2.53, 2.57, 2.58, 2.59, 2.59, 2.59, 2.61, 2.62, 2.65, 2.7, 2.83, 2.91]}, "next_atom_beyond_those_A": 3.54, "Voronoi_volume_A3": 13.3, "from_the_nearest_Cu_site_A": 0.66, "Bader_charge_e": -0.52}, "Cu_atom_farthest_off_a_site": {"height_A": 1.11, "neighbours_A": {"Cu": [2.21, 2.25, 2.31, 2.36, 2.38, 2.5, 2.59, 2.61, 2.71], "Au": [2.59]}, "next_atom_beyond_those_A": 3.35, "Voronoi_volume_A3": 11.1, "from_the_nearest_Cu_site_A": 1.59}, "Au_to_that_A": 2.59, "host_atoms_well_off_their_sites": 5, "over_the_lowest_form_eV": {"r²SCAN": 0.17}}, {"form": "E", "Au": {"height_A": 1.3, "neighbours_A": {"Cu": [2.5, 2.52, 2.54, 2.57, 2.58, 2.61, 2.62, 2.65, 2.71, 2.74, 2.77, 2.85]}, "next_atom_beyond_those_A": 3.42, "Voronoi_volume_A3": 13.1, "from_the_nearest_Cu_site_A": 0.45, "Bader_charge_e": -0.53}, "Cu_atom_farthest_off_a_site": {"height_A": 0.25, "neighbours_A": {"Cu": [2.21, 2.22, 2.28, 2.34, 2.45, 2.52, 2.54], "Au": [2.5]}, "next_atom_beyond_those_A": 2.84, "Voronoi_volume_A3": 11.3, "from_the_nearest_Cu_site_A": 1.28}, "Au_to_that_A": 2.5, "host_atoms_well_off_their_sites": 2, "over_the_lowest_form_eV": {"r²SCAN": 0.36}}, {"form": "F", "Au": {"height_A": 0.13, "neighbours_A": {"Cu": [2.36, 2.36, 2.46, 2.46, 2.49, 2.59, 2.59, 2.62, 2.66, 2.81]}, "next_atom_beyond_those_A": 3.33, "Voronoi_volume_A3": 12.4, "from_the_nearest_Cu_site_A": 1.31, "Bader_charge_e": -0.59}, "host_atoms_well_off_their_sites": 3, "over_the_lowest_form_eV": {"r²SCAN": 0.86}}], "lowest_form_over_the_lowest_state_of_Au_here_eV": {"r²SCAN": 1.16, "PBEsol": 1.25, "RPBE": 1.03}, "main_hops": [{"hop": 1, "between_forms": ["E", "E"], "atoms_that_move_A": [["Au", 2.48], ["Cu", 2.36], ["Cu", 2.36]], "Au_at_the_top": {"height_A": 1.41, "neighbours_A": {"Cu": [2.42, 2.42, 2.42, 2.44, 2.47, 2.76, 2.76]}, "next_atom_beyond_those_A": 3.17, "Voronoi_volume_A3": 14.3, "Bader_charge_e": -0.45}, "top_over_its_two_ends_eV": {"r²SCAN": [0.45, 0.45]}, "top_over_the_lowest_form_eV": {"r²SCAN": 0.81}}, {"hop": 2, "between_forms": ["one that isn't listed", "one that isn't listed"], "atoms_that_move_A": [["Cu", 2.43], ["Cu", 1.88], ["Au", 1.84], ["Cu", 0.94]], "Au_at_the_top": {"height_A": 0.37, "neighbours_A": {"Cu": [2.44, 2.48, 2.51, 2.53, 2.57, 2.59, 2.63, 2.67, 2.7, 2.74, 2.82]}, "next_atom_beyond_those_A": 3.53, "Voronoi_volume_A3": 12.9, "Bader_charge_e": -0.58}, "top_over_the_lowest_form_eV": {"r²SCAN": 1.02}}, {"hop": 3, "between_forms": ["one that isn't listed", "F"], "atoms_that_move_A": [["Cu", 2.03], ["Au", 1.77], ["Cu", 0.92], ["Cu", 0.91]], "Au_at_the_top": {"height_A": 0.39, "neighbours_A": {"Cu": [2.36, 2.39, 2.43, 2.52, 2.53, 2.54, 2.58, 2.66]}, "next_atom_beyond_those_A": 2.98, "Voronoi_volume_A3": 13.1, "Bader_charge_e": -0.54}, "top_over_the_lowest_form_eV": {"r²SCAN": 1.03}}, {"hop": 4, "between_forms": ["one that isn't listed", "one that isn't listed"], "atoms_that_move_A": [["Cu", 1.96], ["Au", 1.7], ["Cu", 0.88]], "Au_at_the_top": {"height_A": 1.17, "neighbours_A": {"Cu": [2.33, 2.41, 2.44, 2.55, 2.55, 2.56, 2.58, 2.64]}, "next_atom_beyond_those_A": 3.01, "Voronoi_volume_A3": 13.1, "Bader_charge_e": -0.54}, "top_over_the_lowest_form_eV": {"r²SCAN": 1.04}}, {"hop": 5, "between_forms": ["D", "F"], "atoms_that_move_A": [["Cu", 1.96], ["Au", 1.69], ["Cu", 0.85], ["Cu", 0.82]], "Au_at_the_top": {"height_A": 0.02, "neighbours_A": {"Cu": [2.33, 2.41, 2.44, 2.55, 2.56, 2.56, 2.57, 2.64]}, "next_atom_beyond_those_A": 3.01, "Voronoi_volume_A3": 13.2, "Bader_charge_e": -0.55}, "top_over_its_two_ends_eV": {"r²SCAN": [0.87, 0.18]}, "top_over_the_lowest_form_eV": {"r²SCAN": 1.04}}], "lowest_route_along_[1-10]": {"hops_in_a_repeat": 5, "repeat_A": {"[1-10]": 2.53, "[11-1]": 0.0}, "highest_hop": 1, "migration_barrier_eV": {"r²SCAN": 0.81, "PBEsol": 0.89, "RPBE": 0.69}}, "lowest_route_along_[11-1]": {"highest_hop": 5, "migration_barrier_eV": {"r²SCAN": 1.04, "PBEsol": 1.11, "RPBE": 0.86}}}], "result": {"in the perfect crystal": {"carried_in_r²SCAN_by": "Au in place of Cu, with one Cu vacancy", "activation_energy_eV": {"r²SCAN": 1.8, "PBEsol": 1.93, "RPBE": 1.57}}, "along [1-10]": {"carried_in_r²SCAN_by": "Au in place of Cu, with one Cu vacancy", "activation_energy_eV": {"r²SCAN": 1.31, "PBEsol": 1.41, "RPBE": 1.11}}, "along [11-1]": {"carried_in_r²SCAN_by": "Au in place of Cu, with one Cu vacancy", "activation_energy_eV": {"r²SCAN": 1.54, "PBEsol": 1.69, "RPBE": 1.32}}, "segregation_energy_eV_negative_if_bound": {"r²SCAN": -0.23, "PBEsol": -0.23, "RPBE": -0.18}, "easiest_top_over_the_lowest_state_in_the_perfect_crystal_eV": {"r²SCAN": 1.07, "PBEsol": 1.18, "RPBE": 0.93}, "easiest_direction_less_the_perfect_crystal_eV": {"r²SCAN": -0.49, "PBEsol": -0.52, "RPBE": -0.46}, "agreement": "The methods agree on the sign. In r²SCAN, PBEsol and RPBE the activation energy is lower along the boundary. They span 0.06 eV, or 12% of the largest.", "with_the_segregation_energy_counted": {"about": "That difference plus the segregation energy is the change in the activation energy of the flux of Au, while it's dilute and in equilibrium with the perfect crystal. A strongly bound one soon fills its sites, and then gains less.", "easiest_direction_less_the_perfect_crystal_eV": {"r²SCAN": -0.72, "PBEsol": -0.75, "RPBE": -0.64}, "agreement": "The methods agree on the sign. In r²SCAN, PBEsol and RPBE that flux has a lower activation energy along the boundary. They span 0.11 eV, or 15% of the largest."}, "log10_rates": {"about": "The common logarithm of (kT/h) exp(−E/kT), per second, with that activation energy as E. The prefactor is assumed, and entropies and correlation are left out, so it may be off by a few powers of ten.", "at_100_C": {"easiest direction": {"r²SCAN": -4.8, "PBEsol": -6.2, "RPBE": -2.1, "spread": 4.1}, "perfect crystal": {"r²SCAN": -11.4, "PBEsol": -13.2, "RPBE": -8.3, "spread": 4.9}}, "at_400_C": {"easiest direction": {"r²SCAN": 3.3, "PBEsol": 2.6, "RPBE": 4.8, "spread": 2.2}, "perfect crystal": {"r²SCAN": -0.3, "PBEsol": -1.3, "RPBE": 1.4, "spread": 2.7}}}}, "structures": {"of": "Au in place of Cu, with one Cu vacancy, at the boundary, relaxed in r²SCAN", "cell_A": [[5.0567, 6.1932, 0.0], [-5.0567, 6.1932, 0.0], [0.0, 0.0, 42.5377]], "boundary_at_z_A": 21.27, "symbols": "Cu Cu Cu Cu Cu Cu Cu Cu Cu Cu Cu Cu Cu Cu Cu Cu Cu Cu Cu Cu Cu Cu Cu Cu Cu Cu Cu Cu Cu Cu Cu Cu Cu Cu Cu Cu Cu Cu Cu Cu Cu Cu Cu Cu Cu Cu Cu Cu Cu Cu Cu Cu Cu Cu Cu Cu Cu Cu Cu Cu Cu Cu Cu Cu Cu Cu Cu Cu Cu Cu Cu Cu Cu Cu Cu Cu Cu Cu Cu Cu Cu Cu Cu Cu Cu Cu Cu Cu Cu Cu Cu Cu Cu Cu Cu Cu Cu Cu Cu Cu Cu Cu Cu Cu Cu Cu Cu Cu Cu Cu Cu Cu Cu Cu Cu Cu Cu Cu Cu Cu Cu Cu Cu Cu Cu Cu Cu Cu Cu Cu Cu Cu Cu Cu Cu Cu Cu Cu Cu Cu Cu Cu Cu Cu Cu Cu Cu Cu Cu Cu Cu Cu Cu Cu Cu Cu Cu Cu Cu Cu Cu Cu Cu Cu Cu Cu Cu Cu Cu Cu Cu Cu Cu Cu Cu Cu Cu Cu Cu Cu Cu Cu Cu Cu Cu Cu Cu Cu Cu Cu Cu Cu Cu Cu Cu Cu Cu Cu Cu Cu Cu Cu Cu Cu Cu Cu Cu Cu Cu Cu Cu Cu Cu Cu Cu Cu Cu Cu Cu Cu Cu Cu Cu Cu Cu Cu Cu Cu Cu Cu Au", "lowest_form_A": [[-1.26, 10.34, 0.87], [-2.53, 6.25, 0.92], [-2.53, 9.82, 40.98], [-1.26, 11.95, 41.42], [-1.26, 8.12, 42.4], [1.26, 4.15, 0.87], [0.0, 0.06, 0.92], [0.0, 3.63, 40.98], [1.26, 5.76, 41.42], [1.26, 1.93, 42.4], [1.26, 10.34, 0.87], [0.0, 6.25, 0.92], [0.0, 9.82, 40.98], [1.26, 11.95, 41.42], [1.26, 8.12, 42.4], [3.79, 10.34, 0.87], [2.53, 6.25, 0.92], [2.53, 9.82, 40.98], [3.79, 11.95, 41.42], [3.79, 8.12, 42.4], [-2.53, 8.52, 2.03], [-1.26, 6.57, 2.96], [-2.52, 10.68, 3.25], [-1.26, 8.71, 4.22], [-2.52, 6.65, 5.03], [-1.26, 10.78, 5.57], [-2.52, 8.74, 6.41], [-1.26, 6.67, 7.16], [-2.52, 10.8, 7.82], [-1.26, 8.74, 8.6], [-2.52, 6.68, 9.33], [-1.26, 10.81, 10.03], [-2.52, 8.74, 10.78], [-1.26, 6.68, 11.52], [-2.52, 10.81, 12.22], [-1.26, 8.75, 12.98], [-2.52, 6.68, 13.7], [-1.25, 10.81, 14.41], [-2.52, 8.75, 15.18], [-1.26, 6.69, 15.88], [-2.52, 10.82, 16.58], [-1.26, 8.76, 17.41], [-2.52, 6.7, 18.05], [-1.26, 10.82, 18.75], [-2.52, 8.8, 19.71], [-1.27, 6.65, 20.17], [-1.23, 10.53, 21.14], [-1.26, 8.28, 22.06], [-2.52, 12.37, 22.2], [-2.52, 10.09, 23.26], [-1.3, 11.98, 24.23], [-1.27, 9.87, 25.48], [-2.53, 11.93, 26.3], [-1.28, 7.79, 26.86], [-2.54, 9.85, 27.68], [-1.26, 11.92, 28.41], [-2.54, 7.79, 29.1], [-1.27, 9.85, 29.85], [-2.53, 11.92, 30.58], [-1.27, 7.79, 31.29], [-2.53, 9.85, 32.04], [-1.27, 11.92, 32.77], [-2.53, 7.79, 33.49], [-1.27, 9.86, 34.24], [-2.53, 11.92, 34.96], [-1.27, 7.79, 35.67], [-2.53, 9.86, 36.45], [-1.27, 11.92, 37.14], [-2.53, 7.8, 37.85], [-1.27, 9.86, 38.67], [-2.53, 11.91, 39.3], [-1.27, 7.8, 40.01], [0.0, 2.33, 2.03], [1.27, 0.38, 2.96], [0.0, 4.48, 3.25], [1.27, 2.51, 4.22], [0.01, 0.46, 5.03], [1.27, 4.59, 5.57], [0.01, 2.55, 6.41], [1.27, 0.48, 7.17], [0.01, 4.61, 7.82], [1.27, 2.55, 8.6], [0.01, 0.48, 9.33], [1.27, 4.61, 10.03], [0.01, 2.55, 10.78], [1.27, 0.49, 11.51], [0.01, 4.62, 12.22], [1.27, 2.55, 12.98], [0.01, 0.49, 13.7], [1.27, 4.62, 14.41], [0.01, 2.56, 15.18], [1.27, 0.5, 15.88], [0.0, 4.62, 16.58], [1.27, 2.56, 17.41], [0.01, 0.51, 18.05], [1.27, 4.63, 18.73], [0.01, 2.61, 19.72], [1.27, 0.45, 20.18], [1.28, 4.34, 21.12], [1.26, 2.1, 22.02], [0.01, 6.17, 22.2], [0.02, 3.84, 23.28], [1.27, 5.8, 24.23], [-0.1, 1.66, 24.5], [1.23, 3.68, 25.5], [-0.01, 5.73, 26.31], [1.24, 1.6, 26.88], [-0.02, 3.65, 27.68], [1.26, 5.73, 28.43], [-0.01, 1.6, 29.1], [1.25, 3.66, 29.86], [-0.01, 5.73, 30.59], [1.26, 1.6, 31.3], [-0.01, 3.66, 32.04], [1.26, 5.73, 32.77], [-0.01, 1.6, 33.49], [1.26, 3.66, 34.24], [-0.0, 5.73, 34.96], [1.26, 1.6, 35.67], [-0.0, 3.66, 36.45], [1.26, 5.72, 37.14], [-0.0, 1.6, 37.85], [1.26, 3.66, 38.68], [-0.0, 5.72, 39.3], [1.26, 1.6, 40.01], [0.0, 8.52, 2.03], [1.27, 6.57, 2.96], [0.0, 10.68, 3.25], [1.27, 8.71, 4.22], [0.01, 6.65, 5.03], [1.27, 10.78, 5.57], [0.01, 8.74, 6.41], [1.27, 6.67, 7.16], [0.01, 10.8, 7.82], [1.27, 8.74, 8.6], [0.01, 6.68, 9.33], [1.27, 10.81, 10.03], [0.01, 8.74, 10.78], [1.27, 6.68, 11.52], [0.01, 10.81, 12.22], [1.27, 8.75, 12.98], [0.01, 6.68, 13.7], [1.27, 10.81, 14.41], [0.01, 8.75, 15.19], [1.27, 6.69, 15.89], [0.01, 10.81, 16.59], [1.27, 8.75, 17.42], [0.0, 6.7, 18.05], [1.27, 10.81, 18.75], [0.0, 8.8, 19.72], [1.27, 6.68, 20.16], [1.27, 10.51, 21.15], [1.26, 8.28, 22.13], [0.06, 12.37, 22.3], [0.02, 10.11, 23.31], [0.01, 7.9, 24.49], [1.25, 9.9, 25.45], [0.02, 11.94, 26.22], [1.25, 7.81, 26.82], [-0.01, 9.86, 27.65], [1.25, 11.92, 28.4], [-0.01, 7.79, 29.07], [1.25, 9.85, 29.84], [-0.0, 11.92, 30.59], [1.26, 7.79, 31.28], [-0.0, 9.85, 32.04], [1.26, 11.92, 32.78], [-0.0, 7.79, 33.48], [1.26, 9.86, 34.24], [-0.0, 11.92, 34.96], [1.26, 7.79, 35.67], [-0.0, 9.86, 36.45], [1.26, 11.92, 37.14], [-0.0, 7.8, 37.85], [1.26, 9.86, 38.68], [-0.0, 11.91, 39.3], [1.26, 7.8, 40.01], [2.53, 8.52, 2.03], [3.8, 6.57, 2.96], [2.53, 10.68, 3.25], [3.8, 8.71, 4.22], [2.53, 6.65, 5.03], [3.8, 10.78, 5.57], [2.53, 8.74, 6.41], [3.8, 6.67, 7.16], [2.53, 10.8, 7.82], [3.8, 8.74, 8.6], [2.54, 6.68, 9.33], [3.8, 10.81, 10.03], [2.54, 8.74, 10.78], [3.8, 6.68, 11.52], [2.54, 10.81, 12.22], [3.8, 8.75, 12.98], [2.54, 6.68, 13.7], [3.8, 10.81, 14.41], [2.54, 8.75, 15.19], [3.8, 6.69, 15.88], [2.54, 10.82, 16.59], [3.8, 8.76, 17.41], [2.54, 6.71, 18.05], [3.8, 10.82, 18.75], [2.54, 8.8, 19.73], [3.82, 6.67, 20.18], [3.79, 10.5, 21.16], [3.8, 8.26, 22.13], [2.51, 12.35, 22.27], [2.51, 10.09, 23.31], [3.85, 11.91, 24.22], [2.5, 7.9, 24.5], [3.77, 9.84, 25.49], [2.5, 11.91, 26.24], [3.79, 7.79, 26.84], [2.51, 9.85, 27.65], [3.77, 11.92, 28.42], [2.52, 7.79, 29.07], [3.78, 9.85, 29.86], [2.52, 11.92, 30.59], [3.78, 7.79, 31.29], [2.52, 9.85, 32.04], [3.79, 11.92, 32.77], [2.52, 7.79, 33.48], [3.79, 9.86, 34.24], [2.52, 11.92, 34.96], [3.79, 7.79, 35.67], [2.52, 9.86, 36.45], [3.79, 11.92, 37.14], [2.53, 7.8, 37.85], [3.79, 9.86, 38.68], [2.53, 11.91, 39.3], [3.79, 7.8, 40.01], [-2.63, 7.77, 24.45]], "top_of_the_easiest_route_A": [[-1.26, 10.34, 0.87], [-2.53, 6.25, 0.92], [-2.53, 9.82, 40.98], [-1.26, 11.95, 41.42], [-1.26, 8.12, 42.4], [1.26, 4.15, 0.87], [0.0, 0.06, 0.92], [0.0, 3.63, 40.98], [1.26, 5.76, 41.42], [1.26, 1.93, 42.4], [1.26, 10.34, 0.87], [0.0, 6.25, 0.92], [0.0, 9.82, 40.98], [1.26, 11.95, 41.42], [1.26, 8.12, 42.4], [3.79, 10.34, 0.87], [2.53, 6.25, 0.92], [2.53, 9.82, 40.98], [3.79, 11.95, 41.42], [3.79, 8.12, 42.4], [-2.53, 8.52, 2.02], [-1.27, 6.57, 2.95], [-2.53, 10.68, 3.25], [-1.27, 8.71, 4.21], [-2.53, 6.65, 5.03], [-1.27, 10.78, 5.56], [-2.54, 8.74, 6.4], [-1.27, 6.67, 7.16], [-2.54, 10.8, 7.81], [-1.28, 8.74, 8.58], [-2.55, 6.67, 9.32], [-1.28, 10.8, 10.01], [-2.55, 8.74, 10.77], [-1.29, 6.68, 11.5], [-2.56, 10.8, 12.2], [-1.3, 8.74, 12.96], [-2.56, 6.68, 13.69], [-1.29, 10.81, 14.38], [-2.56, 8.74, 15.19], [-1.3, 6.68, 15.86], [-2.6, 10.84, 16.49], [-1.31, 8.77, 17.43], [-2.55, 6.64, 18.04], [-2.13, 10.74, 18.8], [-2.56, 8.53, 19.72], [-1.23, 6.53, 20.15], [-1.23, 8.05, 22.4], [-2.53, 12.24, 22.14], [-2.53, 10.01, 23.32], [-1.25, 12.0, 24.2], [-2.52, 7.89, 24.62], [-1.25, 9.89, 25.51], [-2.51, 11.96, 26.29], [-1.24, 7.83, 26.89], [-2.51, 9.87, 27.68], [-1.24, 11.95, 28.43], [-2.51, 7.81, 29.11], [-1.25, 9.87, 29.87], [-2.51, 11.94, 30.6], [-1.25, 7.81, 31.31], [-2.51, 9.87, 32.06], [-1.25, 11.93, 32.78], [-2.52, 7.8, 33.5], [-1.25, 9.87, 34.25], [-2.52, 11.93, 34.97], [-1.25, 7.8, 35.68], [-2.52, 9.86, 36.46], [-1.25, 11.92, 37.15], [-2.52, 7.8, 37.85], [-1.26, 9.86, 38.68], [-2.52, 11.91, 39.31], [-1.26, 7.8, 40.01], [-0.0, 2.33, 2.02], [1.26, 0.38, 2.95], [-0.0, 4.48, 3.25], [1.26, 2.51, 4.21], [-0.01, 0.46, 5.03], [1.26, 4.58, 5.56], [-0.01, 2.54, 6.4], [1.25, 0.47, 7.15], [-0.02, 4.6, 7.8], [1.25, 2.55, 8.58], [-0.02, 0.48, 9.32], [1.24, 4.61, 10.01], [-0.02, 2.55, 10.77], [1.24, 0.48, 11.5], [-0.03, 4.61, 12.2], [1.24, 2.55, 12.96], [-0.02, 0.49, 13.68], [1.22, 4.61, 14.36], [-0.01, 2.56, 15.18], [1.23, 0.49, 15.88], [-0.02, 4.61, 16.58], [1.26, 2.64, 17.49], [-0.02, 0.47, 18.02], [-0.02, 2.46, 19.7], [1.24, 0.32, 20.15], [1.25, 4.17, 20.95], [1.29, 1.98, 22.14], [0.05, 6.0, 22.12], [0.04, 3.82, 23.27], [1.28, 5.82, 24.19], [0.02, 1.69, 24.54], [1.28, 3.7, 25.49], [0.02, 5.77, 26.29], [1.28, 1.63, 26.87], [0.02, 3.68, 27.68], [1.28, 5.75, 28.44], [0.02, 1.62, 29.1], [1.28, 3.68, 29.87], [0.02, 5.74, 30.61], [1.28, 1.61, 31.31], [0.02, 3.68, 32.06], [1.28, 5.74, 32.79], [0.01, 1.61, 33.5], [1.28, 3.67, 34.25], [0.01, 5.74, 34.97], [1.28, 1.61, 35.68], [0.01, 3.67, 36.46], [1.27, 5.73, 37.15], [0.01, 1.61, 37.85], [1.27, 3.67, 38.68], [0.01, 5.72, 39.31], [1.27, 1.61, 40.01], [-0.0, 8.52, 2.02], [1.26, 6.57, 2.95], [-0.0, 10.68, 3.25], [1.26, 8.71, 4.21], [-0.0, 6.65, 5.03], [1.26, 10.78, 5.56], [-0.01, 8.74, 6.4], [1.25, 6.67, 7.16], [-0.01, 10.8, 7.81], [1.25, 8.74, 8.59], [-0.02, 6.67, 9.32], [1.25, 10.8, 10.02], [-0.02, 8.74, 10.77], [1.24, 6.68, 11.5], [-0.02, 10.81, 12.21], [1.23, 8.75, 12.97], [-0.04, 6.68, 13.67], [1.23, 10.81, 14.42], [-0.05, 8.75, 15.17], [1.22, 6.69, 15.82], [-0.09, 10.81, 16.62], [1.22, 8.74, 17.34], [-0.02, 6.65, 17.99], [1.18, 10.73, 18.74], [0.06, 8.6, 19.6], [1.3, 6.48, 20.05], [1.38, 10.33, 21.12], [1.28, 8.13, 22.2], [0.04, 12.27, 22.18], [0.07, 10.0, 23.36], [1.3, 12.0, 24.21], [0.03, 7.88, 24.64], [1.3, 9.89, 25.52], [0.02, 11.96, 26.29], [1.29, 7.83, 26.89], [0.02, 9.88, 27.69], [1.29, 11.95, 28.43], [0.02, 7.81, 29.11], [1.28, 9.87, 29.87], [0.02, 11.94, 30.6], [1.28, 7.81, 31.31], [0.02, 9.87, 32.06], [1.28, 11.93, 32.78], [0.01, 7.8, 33.5], [1.28, 9.87, 34.25], [0.01, 11.93, 34.97], [1.28, 7.8, 35.68], [0.01, 9.86, 36.45], [1.27, 11.92, 37.15], [0.01, 7.8, 37.85], [1.27, 9.86, 38.68], [0.01, 11.91, 39.31], [1.27, 7.8, 40.01], [2.53, 8.52, 2.02], [3.79, 6.57, 2.95], [2.53, 10.68, 3.25], [3.79, 8.71, 4.21], [2.52, 6.65, 5.03], [3.79, 10.78, 5.56], [2.52, 8.74, 6.4], [3.78, 6.67, 7.16], [2.51, 10.8, 7.8], [3.78, 8.74, 8.59], [2.51, 6.67, 9.32], [3.77, 10.8, 10.02], [2.51, 8.74, 10.78], [3.77, 6.68, 11.5], [2.5, 10.81, 12.22], [3.77, 8.74, 12.97], [2.5, 6.68, 13.66], [3.76, 10.81, 14.4], [2.5, 8.74, 15.15], [3.77, 6.69, 15.83], [2.49, 10.8, 16.59], [3.8, 8.74, 17.36], [2.5, 6.74, 17.94], [3.82, 10.74, 18.74], [2.54, 8.69, 19.65], [3.78, 6.55, 20.1], [3.84, 10.34, 21.12], [3.8, 8.14, 22.18], [2.54, 12.22, 22.15], [2.57, 10.01, 23.31], [3.83, 12.02, 24.18], [2.55, 7.89, 24.57], [3.83, 9.89, 25.49], [2.56, 11.96, 26.29], [3.82, 7.83, 26.86], [2.56, 9.88, 27.69], [3.82, 11.95, 28.44], [2.55, 7.81, 29.11], [3.81, 9.87, 29.87], [2.55, 11.94, 30.6], [3.81, 7.81, 31.31], [2.54, 9.87, 32.06], [3.81, 11.93, 32.79], [2.54, 7.8, 33.5], [3.81, 9.87, 34.25], [2.54, 11.93, 34.97], [3.8, 7.8, 35.68], [2.54, 9.86, 36.46], [3.8, 11.92, 37.15], [2.54, 7.8, 37.85], [3.8, 9.86, 38.68], [2.54, 11.91, 39.31], [3.8, 7.8, 40.01], [-1.18, 10.27, 21.08]]}, "notes_on_the_results": {"doubts": ["For Au as an interstitial, or on a site beside an interstitial Cu atom, at the boundary: in its lowest form the two sides have sheared by 0.6 Å, which one defect couldn't do to a wide boundary, so its energy depends on the cell's coverage.", "For Au as an interstitial, or on a site beside an interstitial Cu atom, at the boundary: its highest hop along [1-10] moves 3 atoms at once, by 7.2 Å in all, in a cell only 8.0 Å wide, so its barrier may depend on that width."]}, "run_times": ["search for forms and paths on the learned potential PET-MAD, 25 runs (107 to 233 atoms): 2 to 3,747 s each on 8 vCPUs (AMD EPYC, AMD EPYC 9755, Intel Xeon).", "search for forms and paths on the learned potential PET-MAD, 3 runs (231 to 233 atoms): 119 to 15,535 s each on 16 vCPUs (AMD EPYC 9755).", "force constants on the learned potential PET-MAD, from which DFT's optimiser starts, 39 runs (231 to 233 atoms): 105 to 539 s each on 8 vCPUs (AMD EPYC 9755).", "r²SCAN relaxations of forms, paths and saddles in the DFT code, 46 runs (231 to 233 atoms): 15 to 119 s each on one H100.", "r²SCAN single point, with a search for lower electronic states, in the DFT code, 29 runs (231 to 233 atoms): 99 to 142 s each on one H100.", "PBEsol stresses of the perfect crystal, for its lattice, in the DFT code (1 atoms): 4 s on 16 vCPUs (AMD EPYC).", "PBEsol single point, with a search for lower electronic states, in the DFT code, 13 runs (231 to 233 atoms): 42 to 50 s each on one H100.", "RPBE stresses of the perfect crystal, for its lattice, in the DFT code (1 atoms): 5 s on 16 vCPUs (AMD EPYC).", "RPBE single point, with a search for lower electronic states, in the DFT code, 13 runs (231 to 233 atoms): 43 to 60 s each on one H100.", "r²SCAN single point, with a search for lower electronic states, in the DFT code, 6 runs (107 to 232 atoms): 34 to 110 s each on one H200.", "PBEsol single point, with a search for lower electronic states, in the DFT code (232 atoms): 45 s on one H200.", "RPBE single point, with a search for lower electronic states, in the DFT code (232 atoms): 41 s on one H200.", "r²SCAN relaxations of forms, paths and saddles in the DFT code, 6 runs (107 to 108 atoms): 161 to 546 s each on 8 vCPUs (AMD EPYC, Intel Xeon).", "PBEsol single point, with a search for lower electronic states, in the DFT code, 5 runs (107 to 108 atoms): 311 to 599 s each on 8 vCPUs (AMD EPYC, Intel Xeon).", "RPBE single point, with a search for lower electronic states, in the DFT code, 5 runs (107 to 108 atoms): 339 to 567 s each on 8 vCPUs (AMD EPYC).", "r²SCAN single point, with a search for lower electronic states, in the DFT code (108 atoms): 371 s on 16 vCPUs (AMD EPYC)."]}